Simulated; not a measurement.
{"fragment": "MoF6", "formula": "MoF6", "covered_by": "Si*, 12 in the cell, or 8.9 a nm²", "face": "Mo₃Si(110)", "about": "Part of a network of reactions for the thermal atomic layer deposition of Mo3Si on itself. The slab was cut from the crystal at rev-vdW-DF2's lattice (a = 4.891 Å), and is 6.7 Å thick, with its lowest 44% of atoms held and Si outermost. In rev-vdW-DF2 it had the lowest surface energy of 15 endings of 5 low-index faces that aren't polar, each in its smallest cell, at chemical potentials midway between those of the film's equilibria with its two neighbouring solids. In rev-vdW-DF2's tests of this slab with Cl, CO and an adatom, a finer k-mesh than the energies' moved an energy of adsorption by up to 0.008 eV (0.5%), a wider cell (where the site was the same) by 0.005 eV (0.3%), and more held layers by 0.05 eV (3.1%), where the percentages are of those energies' mean size.", "method": "Plane-wave PAW DFT in our DFT code. rev-vdW-DF2 made the structures and vibrations, from starts that learned potentials proposed, and r²SCAN+rVV10, optB88-vdW and RPBE are single points on those structures. optB88-vdW is close kin to rev-vdW-DF2, so their agreement shows little. RPBE has no dispersion, so it binds large fragments too weakly, to the slab and to each other. A star marks what is adsorbed. Energies are electronic, with no zero-point energy unless they say so. PET-MAD ran with D3 dispersion. The slab is Mo48Si24, with its lowest 32 atoms held, in a cell of 1.35 nm² by 25 Å, with a dipole correction. Its k-mesh is 2×2 shifted for structures and 3×3 shifted for energies, which are extrapolated from a Gaussian smearing of 0.2 eV. Each energy had a search for lower electronic states. rev-vdW-DF2's also tested for a magnet, and the other methods have spin only where it found one. In a bond or a structure the slab's atoms are marked (s) and the layer's (l), and z is from the slab's highest atom under the layer alone. Atoms count as bonded within 1.22 times the sum of their covalent radii plus 0.1 Å, and hollows of different stacking aren't told apart. Wavenumbers are with the slab held still, so by the reduced mass the stretch of a bond to one of its atoms is too low, by up to about half where that atom is much the lighter. The layer is held still too, so the stretch of a heavy atom's bond to one of its light atoms can be several times too low. The layer serves as the surface. Its atoms stay near their places in the lowest arrangement found in which all touch the slab, and none of the slab's moves by over about 1.8 Å. Each energy is taken against that layer alone. Whatever the equation names is added to the whole layer. Whether such a layer would form, or last at a process's temperature, isn't tested here.", "the_layer_alone_in_rev-vdW-DF2": {"copies_by_their_bonds": {"Si to 3 Mo and 2 Si": 6, "Si to 2 Mo and 2 Si": 4, "Si to 3 Mo and 1 Si": 2}, "contacts_of_bonding_length_between_copies": {"Si–Si": 9}}, "known_errors": ["Against 9 binding energies of H, O and small molecules on Ru, Rh and Ir, derived from measurements, the mean absolute error was 0.33 eV (29% of the mean size) in rev-vdW-DF2, 0.49 (43%) in r²SCAN+rVV10, 0.33 (29%) in optB88-vdW and 0.29 (25%) in RPBE. In rev-vdW-DF2, all of them were too strong. RPBE's error is mostly that of NH₃ and two alkanes, which it binds too weakly or not at all. In rev-vdW-DF2, 7 differences between them of over 0.2 eV (0.61 on average) were 25% off, and 100% had the right sign. So rev-vdW-DF2 missed our pass mark (0.2 eV and 25%, with differences under 50% off and 85% right in sign). Trends between faces are barely tested. No measured case had a halogen, a precursor or a large ligand, or was on Mo or a compound.", "In all 26 whole reactions that were checked against tabulated enthalpies (of metal halides, carbonyls and RuO₄), all four methods put the way from the gaseous precursor to the film too far uphill, by a mean 1.6 to 1.9 eV a molecule (47% to 57% of the mean size). Their spread doesn't show this error, and how it's shared among the steps is unknown.", "That check is of clean faces. Among spectators only two values were checked, water's binding among O on Ru and CO's barrier to burning among O on Rh (with 0.44 of a layer, against the measured 0.5), and the mean absolute error was 0.18 eV (20% of the mean size) in rev-vdW-DF2, 0.33 (37%) in r²SCAN+rVV10, 0.18 (21%) in optB88-vdW and 0.27 (30%) in RPBE. These are too few for a pass.", "A lower arrangement may exist. A fragment that is no step's reactant has seldom had such a start.", "Of 161 random states and tops on covered faces, a search twice as long from another seed found one lower by over 0.1 eV for 29 (18%), by 1.12 eV at most, and only a higher one for 25. It found one for 1 of the 2 that had none.", "In 14 random cases with no spin in the narrower cells, VASP's r²SCAN+rVV10 gave the saddles' heights over their two ends within 0.008 eV of this program's on average (1.0% of their mean size), and 0.04 eV at worst."], "search": "The learned potential PET-MAD relaxed 112 starts, and then 96 changes to the lowest. The starts brought the free molecule down onto the layer, so a lower form may lie behind a barrier. Another learned potential relaxed the lowest again, with more starts. DFT relaxed 5 of the proposed structures.", "reaction": "MoF6(g) → MoF6*", "its_energy_eV": {"covered": {"rev-vdW-DF2": -1.69, "r²SCAN+rVV10": -2.38, "optB88-vdW": -1.93, "RPBE": -1.2, "range": "1.18 eV, 66% of their mean size (0.69 eV without RPBE)", "signs": "agree"}, "clean": {"rev-vdW-DF2": -1.98, "r²SCAN+rVV10": -2.59, "optB88-vdW": -2.22, "RPBE": -1.26}}, "rise_from_the_clean_face_eV": {"rev-vdW-DF2": 0.29, "r²SCAN+rVV10": 0.2, "optB88-vdW": 0.3, "RPBE": 0.06, "range": "0.24 eV, 113% of their mean size (0.10 eV without RPBE)", "signs": "agree"}, "in_rev-vdW-DF2": {"bonded": "F to 1 Si (×2)", "bonded_on_the_clean_face": "F to 1 Si (×2); F to 1 Mo", "bonds_to_the_slab_Å": {"F5–Si(l)": [1.71], "F7–Si(l)": [1.71]}, "own_bonds_Å": {"Mo1–F2": 1.88, "Mo1–F3": 1.87, "Mo1–F4": 1.86, "Mo1–F5": 2.33, "Mo1–F6": 1.86, "Mo1–F7": 2.33}, "bader_charge_e": -1.57, "bader_charges_e": {"Mo1": 2.47, "F2": -0.61, "F3": -0.6, "F4": -0.56, "F5": -0.85, "F6": -0.56, "F7": -0.85}, "work_function_eV": {"the_layer_alone": 4.97, "with_it": 5.62}, "moment_of_the_cell_μB": 1.7, "structure_Å": "Mo1 0.00 0.00 4.52; F2 -0.99 -1.34 3.66; F3 1.09 1.50 4.29; F4 0.97 -1.00 5.76; F5 -1.24 1.21 2.97; F6 -1.23 0.60 5.78; F7 1.51 -0.80 2.94; Si(l) -0.45 1.38 1.47; Si(l) 1.43 0.03 1.46"}, "run_times": ["a search for a fragment's layers with the learned potential PET-MAD (104 atoms): 2,033 s on 16 vCPUs (AMD EPYC).", "anneals by molecular dynamics, and relaxations with a learned potential, and not DFT (84 atoms): 94 s on one shared H100.", "relaxations with a learned potential, and not DFT, 2 runs (84 to 91 atoms): 1 to 10 s each on one shared H100.", "rev-vdW-DF2 relaxation of a slab in our DFT code, 9 runs (84 to 91 atoms): 54 to 1,655 s each on 16 vCPUs (AMD EPYC, Intel Xeon).", "rev-vdW-DF2 single point on a slab in our DFT code, with a search for lower electronic states, 4 runs (84 to 91 atoms): 22 to 727 s each on 16 vCPUs (AMD EPYC, Intel Xeon).", "a search for a fragment's poses with the learned potential PET-MAD (91 atoms): 764 s on 16 vCPUs (Intel Xeon).", "r²SCAN+rVV10 single point on a slab in our DFT code, with a search for lower electronic states, 2 runs (84 to 91 atoms): 233 to 1,075 s each on 16 vCPUs (Intel Xeon).", "optB88-vdW single point on a slab in our DFT code, with a search for lower electronic states, 2 runs (84 to 91 atoms): 70 to 633 s each on 16 vCPUs (Intel Xeon).", "RPBE single point on a slab in our DFT code, with a search for lower electronic states, 2 runs (84 to 91 atoms): 61 to 541 s each on 16 vCPUs (Intel Xeon).", "rev-vdW-DF2 force constants of an adsorbate by finite differences in our DFT code, 2 runs (91 atoms): 649 to 1,476 s each on 16 vCPUs (Intel Xeon)."]}